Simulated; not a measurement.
{"formula": "TlWOCl4", "space_group": "C2/m", "property": "relaxed structure and formation energy", "method": {"name": "r²SCAN+U+rVV10 (U = 3 eV on W)", "program": "dft", "known_error": "On oxides and halides with a U in our tests, it missed measured formation enthalpies by 0.03 eV per atom and volumes by 2% on average. Its competing phases and elements may have used any of our builds. Put on one zero, their energies agreed within 0.13 meV per atom in nine of ten, but about one magnetic run in fifty ended in another state."}, "notes": ["A learned potential took the relaxation's first steps, and DFT finished it. No distortion of lower symmetry was looked for, except any that an order of spins or orbitals brings, so the crystal may be unstable against one.", "The values with spin–orbit coupling rest on a further run, with no atom moved and the spins started along c. All the others leave it out.", "The hull is built from a list of measured and predicted phases of these elements, in the same method. Most of those were relaxed by a learned potential and then loosely by DFT, which in a few left the potential's cell as it was.", "The energies of the metals with a U, and of O₂, F₂ and Cl₂, each have a shift that is fitted to measured formation enthalpies.", "A label such as Cl1 counts that element's sites, in the structure's order.", "The formation energy is relative to hcp Tl, W's fitted energy, O₂'s fitted energy and Cl₂'s fitted energy.", "Our list of phases has no other structure of this formula, so none was compared.", "Its gap is called direct or indirect in the zone of the magnetic cell, which is twice as large as the crystal's primitive cell and folds its bands.", "The formation energy isn't corrected for spin–orbit coupling.", "The magnetic orders were compared without spin–orbit coupling, which is strong on W, and can change which is lowest.", "r²SCAN+U+rVV10 can choose the wrong magnetic order, or give one to a crystal that really has none.", "A U can give moments to a compound with one d electron that really has none, as it does the metal SrVO₃, and VO₂, whose ions really pair."], "caution": "Some of these results are doubtful; see the notes after them.", "structure": {"cell": {"a": 12.139, "b": 3.777, "c": 7.54, "beta": 109.38}, "sites": [["Tl", "2a", 0, 0, 0], ["W", "2d", 0, 0.5, 0.5], ["O", "2c", 0, 0, 0.5], ["Cl", "4i", 0.3501, 0, 0.2004], ["Cl", "4i", 0.3596, 0, 0.6559]], "relaxed_in": "r²SCAN+U+rVV10 (U = 3 eV on W)", "before_relaxation": {"source": "a calculated one, made by putting other elements into a structure from the Materials Project or the Crystallography Open Database and relaxing it with the learned potential PET-OMat", "space_group": "C2/m", "cell": {"a": 13.489, "b": 3.862, "c": 7.732, "beta": 107.53}, "sites": [["Tl", "2a", 0, 0, 0], ["W", "2d", 0, 0.5, 0.5], ["O", "2c", 0, 0, 0.5], ["Cl", "4i", 0.3667, 0, 0.2116], ["Cl", "4i", 0.371, 0, 0.6566]]}}, "values": {"formation_energy_eV_per_atom": -1.336, "energy_above_hull_meV_per_atom": 0, "band_gap_eV": 0.76, "gap_is_direct": true, "least_direct_gap_eV": 0.76, "density_g_per_cm3": 5.56, "volume_Å3_per_atom": 23.3, "magnetic_order": "antiferromagnetic", "kind_of_order_is_decided_in_this_method": true, "net_moment_μB_per_formula_unit": 0.0, "band_gap_with_spin_orbit_eV": 0.77, "dimensions_of_bonding": 2, "is_polar": false, "nearest_neighbours_Å": {"W–O": 1.89, "W–Cl": 2.37, "Tl–Cl": 3.2}, "neighbours": {"Tl": "8 Cl (4 at 3.20 and 4 at 3.31 Å) and 2 Tl at 3.78 Å [TlCl₈ cube]", "W": "2 O at 1.89 Å (180° apart) and 4 Cl (2 at 2.37 and 2 at 2.38 Å) [WO₂Cl₄ octahedron]", "O": "2 W at 1.89 Å (180° apart)", "Cl1": "1 W at 2.38 Å and 2 Tl at 3.31 Å", "Cl2": "1 W at 2.37 Å and 2 Tl at 3.20 Å"}, "shortest_distances_of_other_pairs_Å": {"W–W": 3.78}, "lowest_mixture_of_other_formulas": [{"formula": "Tl2WCl6", "space_group": "Fm-3m", "share_of_atoms": 0.643, "formation_energy_eV_per_atom": -1.171, "structure_is_from": "the Materials Project"}, {"formula": "WOCl4", "space_group": "I4", "share_of_atoms": 0.214, "formation_energy_eV_per_atom": -1.233, "structure_is_from": "the Materials Project"}, {"formula": "WO3", "space_group": "P2_1/c", "share_of_atoms": 0.143, "formation_energy_eV_per_atom": -2.194, "structure_is_from": "the Materials Project"}], "energy_above_that_mixture_meV_per_atom": -5}, "notes_on_the_results": {"notes": ["Through its 8 Cl, Tl shares faces with 2 Tl, and edges with 4 W. Through its 2 O and 4 Cl, W shares edges with 4 Tl, and corners with 2 W (W–O–W 180°).", "The strongest bonds, judged by their lengths, form layers, and the shortest contact between those is Cl–Cl at 3.47 Å.", "Occupations of the d shells' natural orbitals, out of 1 for each spin, with U = 3 eV on W: W, majority 0.98, 0.42, 0.40, 0.32, 0.31 and minority 0.41, 0.37, 0.27, 0.26, 0.20.", "The electrons with a U may settle in several states, and this is the lowest that a search found in this cell.", "The gap in r²SCAN+U+rVV10 may be too narrow, but a U on Mo or W can also open a gap in a crystal that is really a metal."]}, "run_times": {"relaxation_and_ground_state": ["r²SCAN+U+rVV10 single point, 12 runs: from 6 s to 19 s (both of those: 7 atoms, 80 k-points, spin-polarised, light settings) on 4 vCPUs, summing to 2.2 min.", "r²SCAN+U+rVV10 single point, 8 runs (14 atoms, spin-polarised, light settings): from 5 s (40 k-points) to 10 s (64 k-points) on 16 vCPUs, summing to 61 s.", "r²SCAN+U+rVV10 search for the lowest filling of the orbitals, 2 runs (spin-polarised, light settings): 29 s (14 atoms, 12 k-points) and 85 s (7 atoms, 16 k-points) on 4 vCPUs (Intel Xeon).", "r²SCAN+U+rVV10 relaxation (7 atoms, 108 k-points, spin-polarised, 7 steps): 22 s on 4 vCPUs (Intel Xeon 6975P-C).", "r²SCAN+U+rVV10 relaxation (7 atoms, 240 k-points, spin-polarised, 2 steps): 3 s on one H100 GPU.", "r²SCAN+U+rVV10 relaxation (14 atoms, 120 k-points, spin-polarised, 2 steps): 9 s on 16 vCPUs (AMD EPYC).", "r²SCAN+U+rVV10 single point with band energies, 3 runs (14 atoms, 120 k-points, spin-polarised): from 12 s (bands at 22 k-points) to 61 s (bands at 144 k-points) on 16 vCPUs, summing to 94 s.", "r²SCAN+U+rVV10 single point with band energies (14 atoms, 40 k-points, bands at 9 k-points, spin-polarised): 12 s on 4 vCPUs (AMD EPYC 9R45).", "r²SCAN+U+rVV10+SOC single point with band energies (14 atoms, 40 k-points, bands at 9 k-points): 1.8 min on 16 vCPUs (AMD EPYC).", "Together these used 91 vCPU-minutes and 3 s of an H100."]}}